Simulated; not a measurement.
{"formula": "MnGeSe3", "space_group": "R-3", "property": "one free layer's structure and bands, and the energy to peel it off the crystal", "method": {"name": "r²SCAN+rVV10", "program": "dft", "known_error": "Layers with moments or a Hubbard U are all but untested against measurement, and in our tests of r²SCAN+rVV10 on others its exfoliation energies lay within the wide scatter of measurements for three crystals and 35% under the one measurement for a fourth, and of gapless layers only graphene has been compared, whose work function it put 0.3 eV too low."}, "notes": ["The layer's values leave out spin–orbit coupling.", "The free layer keeps the order of spins that it has within the crystal, and no other was tried.", "r²SCAN can give a metal moments that the real one lacks, so the layer's may be false, and so may the bands that it has with them.", "The shortest contact between the crystal's layers is Se–Se.", "The layer was relaxed with about 14 Å of vacuum between its images, keeping its symmetry, and wasn't tested for distortions or unstable vibrations. Its cell is converged to about 0.3% by its stress, with any steps made between relaxations in fixed cells.", "The space group and the ground state are the bulk crystal's, as are the sizes of the errors in the later notes, though their warnings about the method hold for the layer too.", "The remaining notes are on the crystal's structure and ground state.", "Without a U, r²SCAN+rVV10 can turn an insulating sulfide or selenide with moments into a metal, as r²SCAN did GaV₄S₈ in our tests, though most such metals had no gap in HSE06 either.", "r²SCAN+rVV10 can give a metal moments that are too large, or that the real one lacks, and can choose the wrong order."], "caution": "The crystal's structure or ground state is in some doubt; see the notes after the results.", "structure": {"free_layer": {"layer_group_in_its_standard_setting": "p-31m", "cell": {"a": 6.359, "b": 6.359, "gamma": 120.0}, "columns": ["element", "x", "y", "height_Å", "moment_within_its_sphere_μB"], "atoms": [["Mn", 0.3333, 0.6667, 0.0, 4.04], ["Mn", 0.6667, 0.3333, 0.0, 4.04], ["Ge", 0.0, 0.0, -1.185, 0.02], ["Ge", 0.0, 0.0, 1.185, 0.02], ["Se", 0.0, 0.3626, -1.675, -0.07], ["Se", 0.3626, 0.0, -1.675, -0.07], ["Se", 0.6374, 0.6373, -1.675, -0.07], ["Se", 0.0, 0.6373, 1.675, -0.07], ["Se", 0.3626, 0.3626, 1.675, -0.07], ["Se", 0.6374, 0.0, 1.675, -0.07]], "relaxed_in": "r²SCAN+rVV10"}, "bulk_crystal": {"cell": {"a": 6.38, "c": 19.375}, "sites": [["Mn", "6c", 0, 0, 0.1658], ["Ge", "6c", 0, 0, 0.439], ["Se", "18f", 0.0023, 0.3638, 0.4139]], "relaxed_in": "r²SCAN+rVV10", "starting_structure": "a calculated one from the Alexandria database"}}, "values": {"exfoliation_energy_meV_per_Å2": 20.9, "exfoliation_energy_meV_per_atom": 74, "layer_band_gap_eV": 0.0, "layer_states_at_fermi_level_per_eV_per_atom": 0.48, "layer_gap_of_one_spin_eV": 1.42, "layer_work_function_eV": 5.48, "layer_magnetic_order": "ferromagnetic", "layer_net_moment_μB_per_formula_unit": 4.0, "layer_thickness_between_outermost_nuclei_Å": 3.35, "layer_strain_when_freed_percent": -0.3, "layer_spacing_in_the_crystal_Å": 6.46, "shortest_contact_between_layers_Å": 3.74}, "ground_state": {"method": "r²SCAN+rVV10", "program": "dft", "energy_above_hull_meV_per_atom": 50, "magnetic_order": "ferromagnetic"}, "notes_on_the_results": {"notes": ["The layer is a half-metal, whose Fermi level lies in the gap of one spin.", "The remaining notes are on the crystal's structure and ground state.", "The Mn ions lie on a symmetry axis and, by a rough count from the net moment, may have their d level partly filled. Uniform strains that split it led to no clearly lower state, but no run started from a Jahn–Teller distortion that alternates from ion to ion. So r²SCAN+rVV10 could have missed a gap that needs such a distortion, or an order of the orbitals or charges."]}, "run_times": {"this_property": ["r²SCAN+rVV10 single point, 9 runs (10 atoms, spin-polarised): from 9 s (81 k-points, cell with vacuum) to 87 s (891 k-points) on 16 vCPUs (AMD EPYC), summing to 7.8 min.", "r²SCAN+rVV10 relaxation in a fixed cell, 3 runs (10 atoms, 81 k-points, spin-polarised, cell with vacuum): from 15 s (5 steps) to 17 s (4 steps) on 16 vCPUs (AMD EPYC), summing to 48 s.", "r²SCAN+rVV10 single point with band energies, 2 runs (10 atoms, 81 k-points, spin-polarised, cell with vacuum): 13 s (bands at 10 k-points) and 27 s (bands at 54 k-points) on 16 vCPUs (AMD EPYC).", "Together these used 2.5 vCPU-hours."]}}